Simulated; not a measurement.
{"series": "Core levels after adsorption of Hf(NMe2)4 on bare silicides and aluminides", "what_changes": "the compound", "about": "These values are gathered from the members' own records, and the series may have further members that aren't given here. A pair of members is compared in the methods that have both. The methods disagree on it if two put it in opposite orders, each by more than any stated margin, and it's otherwise too close to tell if one is within that margin. Signs are counted likewise. A percentage is null where the mean size is within the margin. Agreement between methods doesn't show that they're right.", "quantities": [{"quantity": "Hf 4f7/2 binding energy from the Fermi level, in eV", "methods_and_checks": ["Plane-wave PAW DFT in VASP 6.6.1, as the difference of total energies with and without a core hole, corrected on a surface for the hole's periodic images. Each functional takes the same structure, which r²SCAN+rVV10 in our DFT code relaxed, mostly from a learned potential's proposal. Each element's binding energies are tied to one measured line, so the functionals' agreement on their size shows little, and it's their changes between members that test them. The runs have a frozen core, and on our test molecules r²SCAN's 2p shifts of Al, Si, P and S were on average 6 to 7% larger than all-electron PySCF's, by up to 0.6 eV, and some metals' were off by as large a share or more. A small shift whose initial- and final-state parts nearly cancel can be off by a larger one. A member with unlike atoms of an element gives the sort that its note names. Unless the quantity names an element, that atom can be of another element from one member to the next, as the one that binds comes first. Outside metals each face has its own zero, its vacuum level, so a change of binding energy between faces includes that of their potentials, and spectra wouldn't show it as it stands. Members can differ in their site and coverage, and their own records have the known errors."], "members": [{"member": "bare C54-TiSi₂(001)", "note": "4f7/2 of Hf in Hf(NMe2)4, bonded to 4 N, and to 2 Si of the surface; its sort is unchecked against measurements", "r²SCAN": 15.44, "RPBE": 15.3, "PBEsol": 15.18}, {"member": "bare CoSi₂(111), ending in a Si–Co–Si trilayer", "note": "4f7/2 of Hf in Hf(NMe2)4, bonded to 4 N, and to 3 Co of the surface; its sort is unchecked against measurements", "r²SCAN": 15.8, "RPBE": 15.69, "PBEsol": 15.59}, {"member": "bare NiSi(010), in the setting Pnma, whose b is the shortest axis", "note": "4f7/2 of Hf in Hf(NMe2)4, bonded to 4 N, and to Si and Ni of the surface; its own record has a doubt; its sort is unchecked against measurements", "r²SCAN": 15.91, "RPBE": 15.74, "PBEsol": 15.6}, {"member": "bare NiAl(110)", "note": "4f7/2 of Hf in Hf(NMe2)4, bonded to 4 N, and to Ni of the surface; its sort is unchecked against measurements", "r²SCAN": 15.54, "RPBE": 15.43, "PBEsol": 15.3}], "agreement": {"margin": 0.1, "all methods": {"on_each_member's_sign": {"agree": 4, "disagree": 0}, "on_each_pair's_order": {"agree": 4, "disagree": 0, "too_close_to_tell": 2}}, "RPBE against r²SCAN": {"on_each_member's_sign": {"agree": 4, "disagree": 0}, "on_each_pair's_order": {"agree": 4, "disagree": 0, "too_close_to_tell": 2}, "mean_difference": -0.132, "mean_absolute_difference_as_percent_of_the_mean_size": 0.8, "mean_absolute_difference_in_changes_between_members_as_percent_of_their_mean_size": 12.6}, "PBEsol against r²SCAN": {"on_each_member's_sign": {"agree": 4, "disagree": 0}, "on_each_pair's_order": {"agree": 4, "disagree": 0, "too_close_to_tell": 2}, "mean_difference": -0.255, "mean_absolute_difference_as_percent_of_the_mean_size": 1.6, "mean_absolute_difference_in_changes_between_members_as_percent_of_their_mean_size": 19.2}}}, {"quantity": "shift from free Hf(NMe2)4's Hf bonded to 4 N, in eV", "methods_and_checks": ["Plane-wave PAW DFT in VASP 6.6.1, as the difference of total energies with and without a core hole, corrected on a surface for the hole's periodic images. Each functional takes the same structure, which r²SCAN+rVV10 in our DFT code relaxed, mostly from a learned potential's proposal. Each element's binding energies are tied to one measured line, so the functionals' agreement on their size shows little, and it's their changes between members that test them. The runs have a frozen core, and on our test molecules r²SCAN's 2p shifts of Al, Si, P and S were on average 6 to 7% larger than all-electron PySCF's, by up to 0.6 eV, and some metals' were off by as large a share or more. A small shift whose initial- and final-state parts nearly cancel can be off by a larger one. A member with unlike atoms of an element gives the sort that its note names. Unless the quantity names an element, that atom can be of another element from one member to the next, as the one that binds comes first. Outside metals each face has its own zero, its vacuum level, so a change of binding energy between faces includes that of their potentials, and spectra wouldn't show it as it stands. Members can differ in their site and coverage, and their own records have the known errors."], "members": [{"member": "bare C54-TiSi₂(001)", "note": "4f7/2 of Hf in Hf(NMe2)4, bonded to 4 N, and to 2 Si of the surface; counted from free Hf(NMe2)4's Hf bonded to 4 N; its sort is unchecked against measurements", "r²SCAN": -0.99, "RPBE": -1.05, "PBEsol": -0.89}, {"member": "bare CoSi₂(111), ending in a Si–Co–Si trilayer", "note": "4f7/2 of Hf in Hf(NMe2)4, bonded to 4 N, and to 3 Co of the surface; counted from free Hf(NMe2)4's Hf bonded to 4 N; its sort is unchecked against measurements", "r²SCAN": 0.9, "RPBE": 0.74, "PBEsol": 0.87}, {"member": "bare NiSi(010), in the setting Pnma, whose b is the shortest axis", "note": "4f7/2 of Hf in Hf(NMe2)4, bonded to 4 N, and to Si and Ni of the surface; counted from free Hf(NMe2)4's Hf bonded to 4 N; its own record has a doubt; its sort is unchecked against measurements", "r²SCAN": 0.43, "RPBE": 0.27, "PBEsol": 0.42}, {"member": "bare NiAl(110)", "note": "4f7/2 of Hf in Hf(NMe2)4, bonded to 4 N, and to Ni of the surface; counted from free Hf(NMe2)4's Hf bonded to 4 N; its sort is unchecked against measurements", "r²SCAN": 0.17, "RPBE": 0.04, "PBEsol": 0.19}], "agreement": {"margin": 0.1, "all methods": {"on_each_member's_sign": {"agree": 3, "disagree": 0, "too_close_to_tell": 1}, "on_each_pair's_order": {"agree": 6, "disagree": 0}}, "RPBE against r²SCAN": {"on_each_member's_sign": {"agree": 3, "disagree": 0, "too_close_to_tell": 1}, "on_each_pair's_order": {"agree": 6, "disagree": 0}, "mean_difference": -0.128, "mean_absolute_difference_as_percent_of_the_mean_size": 20.5, "mean_absolute_difference_in_changes_between_members_as_percent_of_their_mean_size": 5.6}, "PBEsol against r²SCAN": {"on_each_member's_sign": {"agree": 4, "disagree": 0}, "on_each_pair's_order": {"agree": 6, "disagree": 0}, "mean_difference": 0.02, "mean_absolute_difference_as_percent_of_the_mean_size": 6.4, "mean_absolute_difference_in_changes_between_members_as_percent_of_their_mean_size": 7.1}}}, {"quantity": "N 1s binding energy from the Fermi level, in eV", "methods_and_checks": ["Plane-wave PAW DFT in VASP 6.6.1, as the difference of total energies with and without a core hole, corrected on a surface for the hole's periodic images. Each functional takes the same structure, which r²SCAN+rVV10 in our DFT code relaxed, mostly from a learned potential's proposal. Each element's binding energies are tied to one measured line, so the functionals' agreement on their size shows little, and it's their changes between members that test them. The runs have a frozen core, and on our test molecules r²SCAN's 2p shifts of Al, Si, P and S were on average 6 to 7% larger than all-electron PySCF's, by up to 0.6 eV, and some metals' were off by as large a share or more. A small shift whose initial- and final-state parts nearly cancel can be off by a larger one. A member with unlike atoms of an element gives the sort that its note names. Unless the quantity names an element, that atom can be of another element from one member to the next, as the one that binds comes first. Outside metals each face has its own zero, its vacuum level, so a change of binding energy between faces includes that of their potentials, and spectra wouldn't show it as it stands. Members can differ in their site and coverage, and their own records have the known errors."], "members": [{"member": "bare C54-TiSi₂(001)", "note": "1s of N in Hf(NMe2)4, bonded to 2 C and Hf, and to Ti of the surface; its sort is unchecked against measurements", "r²SCAN": 398.34, "RPBE": 398.31, "PBEsol": 398.47}, {"member": "bare CoSi₂(111), ending in a Si–Co–Si trilayer", "note": "1s of N in Hf(NMe2)4, bonded to 2 C and Hf, and to Si of the surface; its sort is unchecked against measurements", "r²SCAN": 398.94, "RPBE": 398.99, "PBEsol": 399.13}, {"member": "bare NiSi(010), in the setting Pnma, whose b is the shortest axis", "note": "1s of N in Hf(NMe2)4, bonded to 2 C and Hf, and to Si of the surface; its own record has a doubt; its sort is unchecked against measurements", "r²SCAN": 399.05, "RPBE": 399.05, "PBEsol": 399.19}, {"member": "bare NiAl(110)", "note": "1s of N in Hf(NMe2)4, bonded to 2 C and Hf, and to Al of the surface; its sort is unchecked against measurements", "r²SCAN": 398.16, "RPBE": 398.2, "PBEsol": 398.34}], "agreement": {"margin": 0.1, "all methods": {"on_each_member's_sign": {"agree": 4, "disagree": 0}, "on_each_pair's_order": {"agree": 5, "disagree": 0, "too_close_to_tell": 1}}, "RPBE against r²SCAN": {"on_each_member's_sign": {"agree": 4, "disagree": 0}, "on_each_pair's_order": {"agree": 5, "disagree": 0, "too_close_to_tell": 1}, "mean_difference": 0.015, "mean_absolute_difference_as_percent_of_the_mean_size": 0.0, "mean_absolute_difference_in_changes_between_members_as_percent_of_their_mean_size": 8.6}, "PBEsol against r²SCAN": {"on_each_member's_sign": {"agree": 4, "disagree": 0}, "on_each_pair's_order": {"agree": 5, "disagree": 0, "too_close_to_tell": 1}, "mean_difference": 0.16, "mean_absolute_difference_as_percent_of_the_mean_size": 0.0, "mean_absolute_difference_in_changes_between_members_as_percent_of_their_mean_size": 6.7}}}, {"quantity": "shift from free Hf(NMe2)4's N bonded to 2 C and Hf, in eV", "methods_and_checks": ["Plane-wave PAW DFT in VASP 6.6.1, as the difference of total energies with and without a core hole, corrected on a surface for the hole's periodic images. Each functional takes the same structure, which r²SCAN+rVV10 in our DFT code relaxed, mostly from a learned potential's proposal. Each element's binding energies are tied to one measured line, so the functionals' agreement on their size shows little, and it's their changes between members that test them. The runs have a frozen core, and on our test molecules r²SCAN's 2p shifts of Al, Si, P and S were on average 6 to 7% larger than all-electron PySCF's, by up to 0.6 eV, and some metals' were off by as large a share or more. A small shift whose initial- and final-state parts nearly cancel can be off by a larger one. A member with unlike atoms of an element gives the sort that its note names. Unless the quantity names an element, that atom can be of another element from one member to the next, as the one that binds comes first. Outside metals each face has its own zero, its vacuum level, so a change of binding energy between faces includes that of their potentials, and spectra wouldn't show it as it stands. Members can differ in their site and coverage, and their own records have the known errors."], "members": [{"member": "bare C54-TiSi₂(001)", "note": "1s of N in Hf(NMe2)4, bonded to 2 C and Hf, and to Ti of the surface; counted from free Hf(NMe2)4's N bonded to 2 C and Hf; its sort is unchecked against measurements", "r²SCAN": -0.86, "RPBE": -0.93, "PBEsol": -0.81}, {"member": "bare CoSi₂(111), ending in a Si–Co–Si trilayer", "note": "1s of N in Hf(NMe2)4, bonded to 2 C and Hf, and to Si of the surface; counted from free Hf(NMe2)4's N bonded to 2 C and Hf; its sort is unchecked against measurements", "r²SCAN": 1.28, "RPBE": 1.14, "PBEsol": 1.2}, {"member": "bare NiSi(010), in the setting Pnma, whose b is the shortest axis", "note": "1s of N in Hf(NMe2)4, bonded to 2 C and Hf, and to Si of the surface; counted from free Hf(NMe2)4's N bonded to 2 C and Hf; its own record has a doubt; its sort is unchecked against measurements", "r²SCAN": 0.81, "RPBE": 0.69, "PBEsol": 0.79}, {"member": "bare NiAl(110)", "note": "1s of N in Hf(NMe2)4, bonded to 2 C and Hf, and to Al of the surface; counted from free Hf(NMe2)4's N bonded to 2 C and Hf; its sort is unchecked against measurements", "r²SCAN": 0.03, "RPBE": -0.09, "PBEsol": 0.02}], "agreement": {"margin": 0.1, "all methods": {"on_each_member's_sign": {"agree": 3, "disagree": 0, "too_close_to_tell": 1}, "on_each_pair's_order": {"agree": 6, "disagree": 0}}, "RPBE against r²SCAN": {"on_each_member's_sign": {"agree": 3, "disagree": 0, "too_close_to_tell": 1}, "on_each_pair's_order": {"agree": 6, "disagree": 0}, "mean_difference": -0.113, "mean_absolute_difference_as_percent_of_the_mean_size": 15.1, "mean_absolute_difference_in_changes_between_members_as_percent_of_their_mean_size": 2.9}, "PBEsol against r²SCAN": {"on_each_member's_sign": {"agree": 3, "disagree": 0, "too_close_to_tell": 1}, "on_each_pair's_order": {"agree": 6, "disagree": 0}, "mean_difference": -0.015, "mean_absolute_difference_as_percent_of_the_mean_size": 5.4, "mean_absolute_difference_in_changes_between_members_as_percent_of_their_mean_size": 5.6}}}, {"quantity": "C 1s binding energy from the Fermi level, in eV", "methods_and_checks": ["Plane-wave PAW DFT in VASP 6.6.1, as the difference of total energies with and without a core hole, corrected on a surface for the hole's periodic images. Each functional takes the same structure, which r²SCAN+rVV10 in our DFT code relaxed, mostly from a learned potential's proposal. Each element's binding energies are tied to one measured line, so the functionals' agreement on their size shows little, and it's their changes between members that test them. The runs have a frozen core, and on our test molecules r²SCAN's 2p shifts of Al, Si, P and S were on average 6 to 7% larger than all-electron PySCF's, by up to 0.6 eV, and some metals' were off by as large a share or more. A small shift whose initial- and final-state parts nearly cancel can be off by a larger one. A member with unlike atoms of an element gives the sort that its note names. Unless the quantity names an element, that atom can be of another element from one member to the next, as the one that binds comes first. Outside metals each face has its own zero, its vacuum level, so a change of binding energy between faces includes that of their potentials, and spectra wouldn't show it as it stands. Members can differ in their site and coverage, and their own records have the known errors."], "members": [{"member": "bare C54-TiSi₂(001)", "note": "1s of C in Hf(NMe2)4, bonded to 3 H and N; its sort is unchecked against measurements", "r²SCAN": 285.58, "RPBE": 285.52, "PBEsol": 285.49}, {"member": "bare CoSi₂(111), ending in a Si–Co–Si trilayer", "note": "1s of C in Hf(NMe2)4, bonded to 3 H and N; its sort is unchecked against measurements", "r²SCAN": 285.42, "RPBE": 285.42, "PBEsol": 285.4}, {"member": "bare NiSi(010), in the setting Pnma, whose b is the shortest axis", "note": "1s of C in Hf(NMe2)4, bonded to 3 H and N; its own record has a doubt; its sort is unchecked against measurements", "r²SCAN": 286.02, "RPBE": 286.04, "PBEsol": 286.0}, {"member": "bare NiAl(110)", "note": "1s of C in Hf(NMe2)4, bonded to 3 H and N; its sort is unchecked against measurements", "r²SCAN": 285.34, "RPBE": 285.34, "PBEsol": 285.31}], "agreement": {"margin": 0.1, "all methods": {"on_each_member's_sign": {"agree": 4, "disagree": 0}, "on_each_pair's_order": {"agree": 4, "disagree": 0, "too_close_to_tell": 2}}, "RPBE against r²SCAN": {"on_each_member's_sign": {"agree": 4, "disagree": 0}, "on_each_pair's_order": {"agree": 4, "disagree": 0, "too_close_to_tell": 2}, "mean_difference": -0.01, "mean_absolute_difference_as_percent_of_the_mean_size": 0.0, "mean_absolute_difference_in_changes_between_members_as_percent_of_their_mean_size": 10.9}, "PBEsol against r²SCAN": {"on_each_member's_sign": {"agree": 4, "disagree": 0}, "on_each_pair's_order": {"agree": 4, "disagree": 0, "too_close_to_tell": 2}, "mean_difference": -0.04, "mean_absolute_difference_as_percent_of_the_mean_size": 0.0, "mean_absolute_difference_in_changes_between_members_as_percent_of_their_mean_size": 10.0}}}, {"quantity": "shift from free Hf(NMe2)4's C bonded to 3 H and N, in eV", "methods_and_checks": ["Plane-wave PAW DFT in VASP 6.6.1, as the difference of total energies with and without a core hole, corrected on a surface for the hole's periodic images. Each functional takes the same structure, which r²SCAN+rVV10 in our DFT code relaxed, mostly from a learned potential's proposal. Each element's binding energies are tied to one measured line, so the functionals' agreement on their size shows little, and it's their changes between members that test them. The runs have a frozen core, and on our test molecules r²SCAN's 2p shifts of Al, Si, P and S were on average 6 to 7% larger than all-electron PySCF's, by up to 0.6 eV, and some metals' were off by as large a share or more. A small shift whose initial- and final-state parts nearly cancel can be off by a larger one. A member with unlike atoms of an element gives the sort that its note names. Unless the quantity names an element, that atom can be of another element from one member to the next, as the one that binds comes first. Outside metals each face has its own zero, its vacuum level, so a change of binding energy between faces includes that of their potentials, and spectra wouldn't show it as it stands. Members can differ in their site and coverage, and their own records have the known errors."], "members": [{"member": "bare C54-TiSi₂(001)", "note": "1s of C in Hf(NMe2)4, bonded to 3 H and N; counted from free Hf(NMe2)4's C bonded to 3 H and N (the mean of 8 such atoms, at 290.92 eV in r²SCAN, which lie from 290.85 to 290.98); its sort is unchecked against measurements", "r²SCAN": -1.58, "RPBE": -1.66, "PBEsol": -1.55}, {"member": "bare CoSi₂(111), ending in a Si–Co–Si trilayer", "note": "1s of C in Hf(NMe2)4, bonded to 3 H and N; counted from free Hf(NMe2)4's C bonded to 3 H and N (the mean of 8 such atoms, at 290.92 eV in r²SCAN, which lie from 290.85 to 290.98); its sort is unchecked against measurements", "r²SCAN": -0.21, "RPBE": -0.36, "PBEsol": -0.29}, {"member": "bare NiSi(010), in the setting Pnma, whose b is the shortest axis", "note": "1s of C in Hf(NMe2)4, bonded to 3 H and N; counted from free Hf(NMe2)4's C bonded to 3 H and N (the mean of 8 such atoms, at 290.92 eV in r²SCAN, which lie from 290.85 to 290.98); its own record has a doubt; its sort is unchecked against measurements", "r²SCAN": -0.17, "RPBE": -0.26, "PBEsol": -0.16}, {"member": "bare NiAl(110)", "note": "1s of C in Hf(NMe2)4, bonded to 3 H and N; counted from free Hf(NMe2)4's C bonded to 3 H and N (the mean of 8 such atoms, at 290.92 eV in r²SCAN, which lie from 290.85 to 290.98); its sort is unchecked against measurements", "r²SCAN": -0.75, "RPBE": -0.88, "PBEsol": -0.77}], "agreement": {"margin": 0.1, "all methods": {"on_each_member's_sign": {"agree": 4, "disagree": 0}, "on_each_pair's_order": {"agree": 5, "disagree": 0, "too_close_to_tell": 1}}, "RPBE against r²SCAN": {"on_each_member's_sign": {"agree": 4, "disagree": 0}, "on_each_pair's_order": {"agree": 5, "disagree": 0, "too_close_to_tell": 1}, "mean_difference": -0.112, "mean_absolute_difference_as_percent_of_the_mean_size": 16.6, "mean_absolute_difference_in_changes_between_members_as_percent_of_their_mean_size": 5.2}, "PBEsol against r²SCAN": {"on_each_member's_sign": {"agree": 4, "disagree": 0}, "on_each_pair's_order": {"agree": 5, "disagree": 0, "too_close_to_tell": 1}, "mean_difference": -0.015, "mean_absolute_difference_as_percent_of_the_mean_size": 5.2, "mean_absolute_difference_in_changes_between_members_as_percent_of_their_mean_size": 7.5}}}, {"quantity": "shift from the substrate's own line, of a surface atom that the species has changed, in eV", "methods_and_checks": ["Plane-wave PAW DFT in VASP 6.6.1, as the difference of total energies with and without a core hole, corrected on a surface for the hole's periodic images. Each functional takes the same structure, which r²SCAN+rVV10 in our DFT code relaxed, mostly from a learned potential's proposal. Each element's binding energies are tied to one measured line, so the functionals' agreement on their size shows little, and it's their changes between members that test them. The runs have a frozen core, and on our test molecules r²SCAN's 2p shifts of Al, Si, P and S were on average 6 to 7% larger than all-electron PySCF's, by up to 0.6 eV, and some metals' were off by as large a share or more. A small shift whose initial- and final-state parts nearly cancel can be off by a larger one. A member with unlike atoms of an element gives the sort that its note names. Unless the quantity names an element, that atom can be of another element from one member to the next, as the one that binds comes first. Outside metals each face has its own zero, its vacuum level, so a change of binding energy between faces includes that of their potentials, and spectra wouldn't show it as it stands. Members can differ in their site and coverage, and their own records have the known errors."], "members": [{"member": "bare C54-TiSi₂(001)", "note": "2p3/2 of surface Ti bonded to 8 Si, and to N of the species; its sort is unchecked against measurements", "r²SCAN": 0.85, "RPBE": 0.77, "PBEsol": 0.77}, {"member": "bare CoSi₂(111), ending in a Si–Co–Si trilayer", "note": "2p3/2 of surface Co bonded to 7 Si, and to Hf of the species; its sort is unchecked against measurements", "r²SCAN": -0.17, "RPBE": -0.16, "PBEsol": -0.16}, {"member": "bare NiSi(010), in the setting Pnma, whose b is the shortest axis", "note": "2p3/2 of surface Ni bonded to 4 Si, and to Hf of the species; its own record has a doubt; its sort is unchecked against measurements", "r²SCAN": -0.66, "RPBE": -0.63, "PBEsol": -0.64}, {"member": "bare NiAl(110)", "note": "2p3/2 of surface Ni bonded to 6 Al and 4 Ni, and to Hf of the species; its sort is unchecked against measurements", "r²SCAN": 0.17, "RPBE": 0.13, "PBEsol": 0.11}], "agreement": {"margin": 0.1, "all methods": {"on_each_member's_sign": {"agree": 4, "disagree": 0}, "on_each_pair's_order": {"agree": 6, "disagree": 0}}, "RPBE against r²SCAN": {"on_each_member's_sign": {"agree": 4, "disagree": 0}, "on_each_pair's_order": {"agree": 6, "disagree": 0}, "mean_difference": -0.02, "mean_absolute_difference_as_percent_of_the_mean_size": 8.6, "mean_absolute_difference_in_changes_between_members_as_percent_of_their_mean_size": 7.8}, "PBEsol against r²SCAN": {"on_each_member's_sign": {"agree": 4, "disagree": 0}, "on_each_pair's_order": {"agree": 6, "disagree": 0}, "mean_difference": -0.0275, "mean_absolute_difference_as_percent_of_the_mean_size": 9.2, "mean_absolute_difference_in_changes_between_members_as_percent_of_their_mean_size": 7.6}}}]}